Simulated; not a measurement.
{"formula": "Y3InO6", "space_group": "Cmc2_1", "property": "electronic permittivity and Born charges", "method": {"name": "HSE06 perturbation theory, with the ions held, on the structure from r²SCAN", "program": "dft", "known_error": "In our tests of HSE06 on 19 crystals without moments, the electronic permittivity was typically 2% from the measured one, and at worst 35% too low."}, "notes": ["The indices and the reflectance, at normal incidence, hold well below the gap and above the vibrations, and the polarisability is by Clausius and Mossotti's relation. A single permittivity is a mean over directions, and the single index and the reflectance follow from the mean electronic permittivity. The principal indices are listed lowest first, and the birefringence is their spread.", "Tensors have x along a and y in the plane of a and b, and a Born tensor is that of the atom at its site's listed position, with a row for each direction of the field. An element's sites are numbered in the structure's order.", "The structure's stability wasn't tested in HSE06.", "The remaining notes are on the crystal's structure and ground state.", "The gap in r²SCAN is typically 20 to 30% too narrow, by our tests."], "caution": "Some of these results are doubtful; see the notes after them.", "values": {"electronic_permittivity": 3.89, "refractive_index": 1.97, "principal_refractive_indices": [1.936, 1.961, 2.017], "birefringence": 0.081, "reflectance_below_the_gap": 0.107, "electronic_polarisability_Å3_per_formula_unit": 16.1, "electronic_permittivity_tensor": [[3.75, 0, 0], [0, 3.85, 0], [0, 0, 4.07]], "born_charges_e": [{"site": "Y1", "mean": 3.69, "tensor": [[3.55, 0, 0], [0, 3.76, -0.12], [0, -0.01, 3.75]]}, {"site": "Y2", "mean": 3.7, "tensor": [[3.76, 0.28, 0.25], [0.17, 3.64, -0.09], [0.13, -0.1, 3.71]]}, {"site": "In", "mean": 3.0, "tensor": [[2.65, 0, 0], [0, 3.01, -0.17], [0, -0.09, 3.36]]}, {"site": "O1", "mean": -2.28, "tensor": [[-2.07, 0, 0], [0, -2.32, -0.13], [0, -0.1, -2.45]]}, {"site": "O2", "mean": -2.31, "tensor": [[-2.2, 0, 0], [0, -2.39, -0.01], [0, 0.04, -2.35]]}, {"site": "O3", "mean": -2.44, "tensor": [[-2.5, -0.06, -0.21], [-0.03, -2.2, -0.12], [-0.11, -0.13, -2.61]]}, {"site": "O4", "mean": -2.31, "tensor": [[-2.22, 0.3, 0.07], [0.36, -2.47, -0.25], [0.21, -0.28, -2.25]]}]}, "structure": {"cell": {"a": 8.9, "b": 11.124, "c": 5.56}, "sites": [["Y", "4a", 0, 0.1009, 0], ["Y", "8b", 0.1969, 0.3927, 0.0539], ["In", "4a", 0, 0.3209, 0.5692], ["O", "4a", 0, 0.2806, 0.2146], ["O", "4a", 0, 0.4756, 0.7862], ["O", "8b", 0.1608, 0.0187, 0.2756], ["O", "8b", 0.1637, 0.2349, 0.7743]], "relaxed_in": "r²SCAN", "starting_structure": "a calculated one from the Alexandria database"}, "ground_state": {"method": "r²SCAN", "program": "dft", "energy_above_hull_meV_per_atom": 57, "magnetic_order": "none"}, "notes_on_the_results": {"notes": ["Those differ slightly, which adds to the error of any difference between the runs, and can by itself fail a check.", "The field's k-mesh was a little too coarse. So HSE06's response is corrected by two thirds of the change that r²SCAN shows from that mesh to a converged one, since HSE06's electronic permittivity changed by about that share in our tests. Uncorrected, the mean electronic permittivity is 3.82.", "The remaining notes are on the crystal's structure and ground state.", "Another structure of this formula, one built by analogy in space group R-3, lies 49 meV per atom below the crystal."]}, "run_times": {"this_property": ["HSE06 single point (20 atoms, 8 k-points): 23 s on 16 vCPUs (AMD EPYC).", "HSE06 DFPT permittivity and Born charges with their ground state (20 atoms, 8 k-points): 4.7 min on 16 vCPUs (AMD EPYC).", "r²SCAN DFPT permittivity and Born charges with their ground state (20 atoms, 8 k-points): 2.1 min on 4 vCPUs (AMD EPYC).", "r²SCAN DFPT permittivity and Born charges with their ground state (20 atoms, 36 k-points, further k-points of its own for the field's response): 20 s on 16 vCPUs (AMD EPYC).", "Together these used 95 vCPU-minutes."]}}